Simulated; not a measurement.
{"formula": "LiMnCl3", "space_group": "R-3", "property": "magnetic ground state among collinear orders", "method": {"name": "r²SCAN+U (U = 1.7 eV on Mn)", "program": "dft", "known_error": "On oxides and halides with a U in our tests, it told rightly whether a magnet has a net moment or is an antiferromagnet in 158 of 184, missed measured ordered moments by 0.3 μB on average, and gave an order to 10 of 11 that really have none. Its competing phases and elements may have used any of our builds. Put on one zero, their energies agreed within 0.13 meV per atom in nine of ten, but about one magnetic run in fifty ended in another state."}, "notes": ["The moments are spins alone, and a site's is that within a sphere whose radius is about 0.4 of its atom's shortest bond.", "In our tests on five chlorides and bromides, the gap in r²SCAN with a U was up to 1.5 eV too narrow."], "caution": "Some of these results are doubtful; see the notes after them.", "values": {"magnetic_order": "antiferromagnetic", "kind_of_order_is_decided_in_this_method": true, "net_moment_μB_per_formula_unit": 0.0, "site_moments_μB": {"Mn": [4.49, -4.49], "Cl": [0.05, -0.05]}, "list_of_orders": [{"order": "the ground state's order (spins opposed in none of the Mn–Mn pairs at 3.71 Å and all at 5.51 Å)", "energy_meV_per_magnetic_atom": -0.8}, {"order": "parallel spins", "energy_meV_per_magnetic_atom": 0}, {"order": "spins opposed in 1/3 of the Mn–Mn pairs at 3.71 Å and none at 5.51 Å", "energy_meV_per_magnetic_atom": 0.2}, {"order": "spins opposed in 1/3 of the Mn–Mn pairs at 3.71 Å and all at 5.51 Å", "energy_meV_per_magnetic_atom": 0.3}, {"order": "spins opposed in all of the Mn–Mn pairs at 3.71 Å and all at 5.51 Å", "energy_meV_per_magnetic_atom": 1.8}]}, "structure": {"cell": {"a": 6.389, "c": 17.578}, "sites": [["Li", "6c", 0, 0, 0.147], ["Mn", "6c", 0, 0, 0.3433], ["Cl", "18f", 0.0063, 0.3172, 0.2507]], "relaxed_in": "r²SCAN+U (U = 1.7 eV on Mn)", "starting_structure": "a calculated one, made by putting other elements into a structure from the Materials Project or the Crystallography Open Database and relaxing it with the learned potential PET-OMat"}, "ground_state": {"method": "r²SCAN+U", "program": "dft", "energy_above_hull_meV_per_atom": 13}, "notes_on_the_results": {"notes": ["By their coarse meshes of k-points, the list's energies can be several meV off.", "Spins are parallel out to 3.71 Å, and opposed in all of the Mn–Mn pairs at 5.51 Å and in none at 6.39 Å. The spins form alternating (001) layers, 5.9 Å apart.", "This is the lowest state found from nine collinear starts. The list's distances and energies, per Mn, are from rougher runs with fewer k-points, on the structure relaxed from parallel spins. With the full k-points, and relaxed only where that promised a gain, this state lies 0.8 meV per Mn below parallel spins. Relaxing this order promised next to no gain, so its structure is the one to which the parallel start relaxed. The list leaves out further states, from +1.2 up."]}}